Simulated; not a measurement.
{"formula": "Ni3Ir", "space_group": "P6_3/mmc", "property": "orbital make-up of the electronic states", "method": {"name": "r²SCAN, with Löwdin's projections of the states", "program": "our DFT code", "known_error": "In our tests on 61 crystals, our DFT code and VASP agreed within 0.05 eV on a centre and 1 point on a share nine times in ten, but another choice of orbitals often changes a share by 10 to 60% of itself, and typically moves a centre by 0.1 eV, or by 0.3 for an early metal's d and 0.7 for a metal's p."}, "notes": ["Our DFT code projects the states on free atoms' orbitals, made orthogonal by Löwdin's method, and our own script averages over energy, so counts and shares are approximate.", "A shell's centre is the mean energy of the middle 80% of its filled states, over all its element's atoms, and its marks are the means around their 10% and 90% points. Its count includes its share of the bonds, so a formally empty shell has one too.", "Energies are from the Fermi level, and states are counted down to −12 eV. A shell may have gaps between its marks, so its centre is a mean and needn't be a level. Weight in a distant band can pull a mark far out, and the centre too.", "Densities of states are of both spins, and are converged to about 5%, except beside narrow peaks and in dips. Those at the Fermi level are averaged over about 0.1 eV, so beside a steep edge they take in its tail.", "The rest of the states lies in shells that aren't named, such as most elements' outer s, or in no orbital, as between the atoms. Most metals' empty p shells aren't projected on, so their neighbours' counts and shares take in part of that weight.", "These states are calculated without spin–orbit coupling, which would split Ir 5d.", "The remaining notes are on the crystal's structure and ground state.", "The magnetic orders were compared without spin–orbit coupling, which is strong on Ir, and can change which is lowest.", "r²SCAN can give a metal moments that are too large, or that the real one lacks, and can choose the wrong order."], "values": {"filled_shells": {"Ni 3d": {"electrons_per_atom": 8.7, "centre_eV": -2.4, "lower_mark_eV": -4.6, "upper_mark_eV": -0.7}, "Ir 5d": {"electrons_per_atom": 8.1, "centre_eV": -3.52, "lower_mark_eV": -5.8, "upper_mark_eV": -0.7}}, "states_at_the_fermi_level_per_eV_per_atom": 1.33, "mean_states_per_eV_per_atom_in_ranges_from_the_fermi_level": {"−1.5 to 0 eV": 1.6, "−0.3 to 0 eV": 1.3, "0 to 0.3 eV": 1.09, "0 to 1.5 eV": 0.78}, "shares_at_the_fermi_level_percent": {"Ni 3d": 75, "Ir 5d": 18, "the rest": 7}, "states_at_the_fermi_level_per_eV_per_atom_of_its_element": {"Ni 3d": 1.33, "Ir 5d": 0.95}}, "structure": {"cell": {"a": 5.092, "c": 4.147}, "sites": [["Ni", "6h", 0.8351, 0.6702, 0.25], ["Ir", "2c", "1/3", "2/3", 0.25]], "relaxed_in": "r²SCAN", "starting_structure": "a calculated one from the Alexandria database"}, "ground_state": {"method": "r²SCAN", "program": "our DFT code", "energy_above_hull_meV_per_atom": 54, "magnetic_order": "ferromagnetic"}, "notes_on_the_results": {"notes": ["Within 1.5 eV of the Fermi level the density of states, per eV and atom and averaged over about 0.1 eV, is highest (2.28) at the lower end of that range. Within 1.5 eV of the Fermi level it is lowest (0.27) at the upper end of that range.", "The remaining notes are on the crystal's structure and ground state.", "Another structure of this formula, one from Alexandria in space group Pnma, lies 39 meV per atom below the crystal."]}, "run_times": {"this_property": ["Our DFT code, r²SCAN single point with density of states (8 atoms, 576 k-points, 3,600-point k-mesh for the density of states, spin-polarised): 32 s on 16 vCPUs (Intel Xeon)."]}}